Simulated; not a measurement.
{"formula": "La2NiSn3", "space_group": "Cm", "property": "electric field gradients and quadrupole couplings", "method": {"name": "r²SCAN", "program": "our DFT code", "known_error": "In our tests on 74 crystals, 83 quadrupole couplings of various elements lay typically 10% from the measured ones, and within 25% four times in five, though small ones can be far off."}, "notes": ["The gradients are for atoms at rest. Vzz is the tensor's principal value of largest size. A coupling is the size of eQVzz/h, for the isotope's tabulated quadrupole moment Q (Stone, IAEA, INDC(NDS)-0833, 2021). A site's number counts its element's sites in the structure's order.", "Spin–orbit coupling is left out, which can move the gradients at and beside Sn. In our tests it moved some heavy elements' by next to nothing, and Bi's in Bi₂Se₃ by over half.", "The gradient at Ni is less sure than the known error says. In our repeats of gradients over 0.3 × 10²¹ V/m² that passed our other checks, our DFT code's and VASP's sizes differed by over a quarter at 17 of 48 sites of Ni and 12 of 44 of Ir, against 4% of all others."], "caution": "Some of these results are doubtful; see the notes after them.", "values": {"sites": {"La1": {"Vzz_1e21_V_per_m2": 2.7, "asymmetry": 0.05, "Vzz_axis": "at 35° to its shortest bond (to Sn)", "isotope": "139La", "quadrupole_coupling_size_MHz": 13.5, "highest_NQR_line_MHz": 2.88}, "La2": {"Vzz_1e21_V_per_m2": 10.7, "asymmetry": 0.41, "Vzz_axis": "towards a neighbouring Sn", "isotope": "139La", "quadrupole_coupling_size_MHz": 53.5, "highest_NQR_line_MHz": 11.3}, "Ni": {"Vzz_1e21_V_per_m2": 1.73, "asymmetry": 0.05, "isotope": "61Ni", "quadrupole_coupling_size_MHz": 6.76, "highest_NQR_line_MHz": 3.38}, "Sn1": {"Vzz_1e21_V_per_m2": -13.0, "asymmetry": 0.04}, "Sn2": {"Vzz_1e21_V_per_m2": -8.76, "asymmetry": 0.3}, "Sn3": {"Vzz_1e21_V_per_m2": 18.9, "asymmetry": 0.95}}}, "structure": {"cell": {"a": 11.589, "b": 4.604, "c": 7.624, "beta": 130.22}, "sites": [["La", "2a", 0, 0, 0], ["La", "2a", 0.1235, 0, 0.6627], ["Ni", "2a", 0.3823, 0, 0.2239], ["Sn", "2a", 0.3732, 0, 0.5572], ["Sn", "2a", 0.6596, 0, 0.4064], ["Sn", "2a", 0.7612, 0, 0.0997]], "relaxed_in": "r²SCAN", "starting_structure": "a calculated one from the Alexandria database"}, "ground_state": {"method": "r²SCAN", "program": "our DFT code", "energy_above_hull_meV_per_atom": 107, "magnetic_order": "none"}, "notes_on_the_results": {"notes": ["At Ni, Sn1, Sn2 and Sn3, a coarser mesh of k-points may change the gradient by up to a quarter, or by 0.04 × 10²¹ V/m² where it is small.", "Where the asymmetry is near 1, Vzz's sign and axis say little."]}, "run_times": {"this_property": ["Our DFT code, r²SCAN single point with electric field gradients, 2 runs (6 atoms): 49 s (1,176 k-points) and 92 s (2,673 k-points) on 16 vCPUs (Intel Xeon)."]}}